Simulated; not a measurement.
{"formula": "K4ScNp3Se8", "space_group": "R-3m", "property": "electric field gradients and quadrupole couplings", "method": {"name": "r²SCAN+rVV10", "program": "dft", "known_error": "In our tests on 74 crystals, none a known magnet or with a U, 83 quadrupole couplings lay typically 10% from the measured ones, but small ones can be far off, and in four salts with nearly degenerate d orbitals Fe's Mössbauer splittings were mostly 1.6 to 3 times too large."}, "notes": ["The gradients are for atoms at rest. Vzz is the tensor's principal value of largest size. A coupling is the size of eQVzz/h, for the isotope's tabulated quadrupole moment Q (Stone, IAEA, INDC(NDS)-0833, 2021). A site's number counts its element's sites in the structure's order.", "Spin–orbit coupling is left out, which can move the gradients at and beside Np. In our tests it moved some heavy elements' by next to nothing, and Bi's in Bi₂Se₃ by over half.", "The gradients are those of the magnetic state, whose order, uneven filling of the orbitals or slight distortion can give a site a gradient or an asymmetry that the structure's symmetry forbids. Where it makes a site's atoms differ, the largest is given. An NQR line leaves out the hyperfine field of that order, which would split it.", "The remaining notes are on the crystal's structure and ground state.", "A partly filled 5f shell has several states in r²SCAN, and a calculation can end in one that is up to 0.1 eV per atom above the lowest, with another gap and another ranking of the magnetic orders.", "The ground state's moments on neptunium are the spins alone, without the orbital moments that spin–orbit coupling brings. The real moments on neptunium, and their order, may be quite different, or they may vanish.", "r²SCAN puts the filled 5f levels of neptunium too high and the empty ones too low, so the real gap may be much wider than r²SCAN's.", "The ground state's two gaps alone don't show whether spin–orbit coupling has inverted the bands.", "With spin–orbit coupling a gap in r²SCAN+rVV10 is usually too narrow, unless the bands are inverted, so it needn't be nearer the real one than the gap without.", "r²SCAN+rVV10 can choose the wrong magnetic order, or give one to a crystal that really has none."], "caution": "The crystal's structure or ground state is in some doubt; see the notes after the results.", "values": {"sites": {"K1": {"Vzz_1e21_V_per_m2": -0.97, "asymmetry": 0.0, "isotope": "39K", "quadrupole_coupling_size_MHz": 1.41, "highest_NQR_line_MHz": 0.707}, "K2": {"Vzz_1e21_V_per_m2": -1.46, "asymmetry": 0.25, "isotope": "39K", "quadrupole_coupling_size_MHz": 2.13, "highest_NQR_line_MHz": 1.08}, "Sc": {"Vzz_1e21_V_per_m2": 0.051, "asymmetry": 0.0, "Vzz_axis": "along c", "isotope": "45Sc", "quadrupole_coupling_size_MHz": 0.271, "highest_NQR_line_MHz": 0.058}, "Np": {"Vzz_1e21_V_per_m2": null}, "Se1": {"Vzz_1e21_V_per_m2": 1.34, "asymmetry": 0.0}, "Se2": {"Vzz_1e21_V_per_m2": 5.45, "asymmetry": 0.19}}}, "structure": {"cell": {"a": 8.465, "c": 22.587}, "sites": [["K", "3a", 0, 0, 0], ["K", "9e", 0.5, 0, 0], ["Sc", "3b", 0, 0, 0.5], ["Np", "9d", 0.5, 0, 0.5], ["Se", "6c", 0, 0, 0.2381], ["Se", "18h", 0.1584, 0.8416, 0.5685]], "relaxed_in": "r²SCAN+rVV10", "starting_structure": "a calculated one from the Alexandria database"}, "ground_state": {"method": "r²SCAN+rVV10", "program": "dft", "energy_above_hull_meV_per_atom": 12, "magnetic_order": "ferromagnetic", "kind_of_order_is_decided_in_this_method": false}, "notes_on_the_results": {"notes": ["In 10²¹ V/m², Vzz comes out as +13.9 (asymmetry 0.37) at Np. That isn't given as a value, since the f shell may be partly filled, and this calculation can't be relied on for which of its orbitals are filled.", "The remaining notes are on the crystal's structure and ground state.", "The magnetic order is undecided, since the lowest states are too close to rank with confidence.", "The gap depends on the order: in r²SCAN+rVV10 and on the same k-points, another state, with opposed spins and no net moment, has a gap that is 0.10 eV wider."]}, "run_times": {"this_property": ["r²SCAN+rVV10 single point with electric field gradients (16 atoms, 98 k-points, spin-polarised): 32 s on 16 vCPUs (AMD EPYC)."]}}